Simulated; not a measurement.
{"formula": "B4C", "space_group": "Cm", "property": "cell", "units": {"volume": "Å³ per atom", "a": "Å", "b": "Å", "c": "Å", "β": "degrees"}, "notes": ["A calculated cell leaves out zero-point and thermal expansion, unless its method names them.", "The starting structure is a calculated one from the Materials Project, with 15 atoms in the primitive cell.", "Real boron carbide has mostly B₁₁C icosahedra and C–B–C chains, and is rhombohedral because the C takes different places in different icosahedra. In this ordered monoclinic model it always takes the same.", "A method without structure_from relaxed the crystal itself. Its time sums all of its runs on this crystal, with any search of magnetic orders. A method with structure_from starts from that ground state, whose runs its time leaves out, and so does one with relaxed_again_from, which then relaxes the crystal by its own method. Runs on elements and free atoms, which many crystals share, are mostly left out too. Machines differ, so like runs' times can differ severalfold. K-points are counted before symmetry."], "calculated": {"learned potentials": [{"method": "MACE-MPA-0 (a learned potential that was trained on PBE), at its own relaxed structure and not DFT's", "program": "UPET 0.3.1; MACE 0.3.16; ASE 3.30", "calculation": "a look by learned potentials", "values": {"volume": 7.31}, "vCPU_hours": 0.29, "longest_run": "The learned potentials MACE-MPA-0, PET-MAD, PET-OMat and PET-OMATPES, relaxation in each (28 atoms): 69 s on 4 vCPUs (AMD EPYC)", "time_is_shared_with": ["PET-MAD", "PET-OMATPES", "PET-OMat"]}, {"method": "PET-MAD (a learned potential that was trained on r²SCAN), at its own relaxed structure and not DFT's", "program": "UPET 0.3.1; MACE 0.3.16; ASE 3.30", "calculation": "a look by learned potentials", "values": {"volume": 7.23}, "vCPU_hours": 0.29, "longest_run": "The learned potentials MACE-MPA-0, PET-MAD, PET-OMat and PET-OMATPES, relaxation in each (28 atoms): 69 s on 4 vCPUs (AMD EPYC)", "time_is_shared_with": ["PET-OMATPES", "PET-OMat", "MACE-MPA-0"]}, {"method": "PET-OMat (a learned potential that was trained on PBE), at its own relaxed structure and not DFT's", "program": "UPET 0.3.1; MACE 0.3.16; ASE 3.30", "calculation": "a look by learned potentials", "values": {"volume": 7.27}, "vCPU_hours": 0.29, "longest_run": "The learned potentials MACE-MPA-0, PET-MAD, PET-OMat and PET-OMATPES, relaxation in each (28 atoms): 69 s on 4 vCPUs (AMD EPYC)", "time_is_shared_with": ["PET-MAD", "PET-OMATPES", "MACE-MPA-0"]}, {"method": "PET-OMATPES (a learned potential that was trained on r²SCAN), at its own relaxed structure and not DFT's", "program": "UPET 0.3.1; MACE 0.3.16; ASE 3.30", "calculation": "a look by learned potentials", "values": {"volume": 7.23}, "vCPU_hours": 0.29, "longest_run": "The learned potentials MACE-MPA-0, PET-MAD, PET-OMat and PET-OMATPES, relaxation in each (28 atoms): 69 s on 4 vCPUs (AMD EPYC)", "time_is_shared_with": ["PET-MAD", "PET-OMat", "MACE-MPA-0"]}], "the local density approximation": [{"method": "LDA", "program": "our DFT code", "values": {"volume": 7.01, "a": 8.674, "b": 5.539, "c": 4.989, "β": 118.7}, "vCPU_hours": 0.068, "longest_run": "Our DFT code, LDA relaxation (15 atoms, 80 k-points, 6 steps): 12 s on 4 vCPUs (Intel Xeon)"}], "GGAs": [{"method": "AM05", "program": "VASP 6.6.1", "values": {"volume": 7.16, "a": 8.741, "b": 5.577, "c": 5.027, "β": 118.73}}, {"method": "BLYP", "program": "our DFT code", "values": {"volume": 7.39, "a": 8.816, "b": 5.641, "c": 5.093, "β": 118.94}, "vCPU_hours": 0.069, "longest_run": "Our DFT code, BLYP relaxation (15 atoms, 80 k-points, 7 steps): 17 s on 4 vCPUs (Intel Xeon)"}, {"method": "PBE", "program": "VASP 6.6.1", "values": {"volume": 7.26, "a": 8.775, "b": 5.604, "c": 5.055, "β": 118.82}}, {"method": "PBE", "program": "our DFT code", "values": {"volume": 7.26, "a": 8.776, "b": 5.605, "c": 5.055, "β": 118.82}, "vCPU_hours": 0.088, "longest_run": "Our DFT code, PBE single point with band energies (15 atoms, 80 k-points, bands at 151 k-points): 25 s on 4 vCPUs (Intel Xeon)"}, {"method": "PBEsol", "program": "our DFT code", "values": {"volume": 7.17, "a": 8.742, "b": 5.58, "c": 5.027, "β": 118.74}, "vCPU_hours": 0.06, "longest_run": "Our DFT code, PBEsol relaxation (15 atoms, 80 k-points, 7 steps): 15 s on 4 vCPUs (Intel Xeon)"}, {"method": "PBEsol", "program": "VASP 6.6.1", "values": {"volume": 7.17, "a": 8.742, "b": 5.58, "c": 5.028, "β": 118.73}}, {"method": "revPBE", "program": "our DFT code", "values": {"volume": 7.36, "a": 8.816, "b": 5.63, "c": 5.081, "β": 118.86}, "vCPU_hours": 0.088, "longest_run": "Our DFT code, revPBE single point with band energies (15 atoms, 80 k-points, bands at 140 k-points): 26 s on 4 vCPUs (Intel Xeon)"}, {"method": "RPBE", "program": "our DFT code", "values": {"volume": 7.39, "a": 8.828, "b": 5.637, "c": 5.088, "β": 118.87}, "vCPU_hours": 0.091, "longest_run": "Our DFT code, RPBE single point with band energies (15 atoms, 80 k-points, bands at 140 k-points): 26 s on 4 vCPUs (Intel Xeon)"}, {"method": "PBEsol, at 300 K with vibrations, on the crystal relaxed again in that", "program": "Our DFT code; the learned potential PET-OMAD; the learned potential PET-MAD; the learned potential PET-OMat", "relaxed_again_from": "r²SCAN", "calculation": "quasi-harmonic phonons", "notes": ["Learned potentials only chose its wavevectors and screened its stability."], "values": {"volume": 7.26}, "details": {"volume": "and 7.17 without them"}, "vCPU_hours": 2.2, "longest_run": "Our DFT code, PBEsol single point (30 atoms, 72 k-points): 30 s on 4 vCPUs (Intel Xeon)"}], "GGAs with dispersion forces": [{"method": "BEEF-vdW", "program": "VASP 6.6.1", "values": {"volume": 7.28, "a": 8.778, "b": 5.609, "c": 5.06, "β": 118.84}}, {"method": "optB86b-vdW", "program": "VASP 6.6.1", "values": {"volume": 7.26, "a": 8.776, "b": 5.606, "c": 5.053, "β": 118.78}}, {"method": "optB88-vdW", "program": "VASP 6.6.1", "values": {"volume": 7.27, "a": 8.775, "b": 5.61, "c": 5.059, "β": 118.83}}, {"method": "PBE+D3", "program": "our DFT code", "values": {"volume": 7.13, "a": 8.72, "b": 5.572, "c": 5.022, "β": 118.74}, "vCPU_hours": 0.064, "longest_run": "Our DFT code, PBE+D3 relaxation (15 atoms, 80 k-points, 7 steps): 15 s on 4 vCPUs (Intel Xeon)"}, {"method": "rev-vdW-DF2", "program": "VASP 6.6.1", "values": {"volume": 7.24, "a": 8.764, "b": 5.599, "c": 5.047, "β": 118.78}}, {"method": "revPBE+D3", "program": "our DFT code", "values": {"volume": 7.09, "a": 8.7, "b": 5.561, "c": 5.01, "β": 118.68}, "vCPU_hours": 0.08, "longest_run": "Our DFT code, revPBE+D3 single point with band energies (15 atoms, 80 k-points, bands at 151 k-points): 23 s on 4 vCPUs (Intel Xeon)"}, {"method": "rVV10", "program": "VASP 6.6.1", "values": {"volume": 7.29, "a": 8.776, "b": 5.615, "c": 5.066, "β": 118.84}}, {"method": "vdW-DF-cx", "program": "VASP 6.6.1", "values": {"volume": 7.27, "a": 8.781, "b": 5.606, "c": 5.052, "β": 118.76}}, {"method": "vdW-DF2", "program": "VASP 6.6.1", "values": {"volume": 7.4, "a": 8.813, "b": 5.645, "c": 5.098, "β": 118.94}}, {"method": "vdW-DF3-opt2", "program": "VASP 6.6.1", "values": {"volume": 7.21, "a": 8.754, "b": 5.593, "c": 5.04, "β": 118.77}}], "meta-GGAs": [{"method": "LAK", "program": "VASP 6.6.1", "values": {"volume": 7.3, "a": 8.784, "b": 5.616, "c": 5.071, "β": 118.9}}, {"method": "MS2", "program": "VASP 6.6.1", "values": {"volume": 7.17, "a": 8.746, "b": 5.578, "c": 5.034, "β": 118.91}}, {"method": "revTPSS", "program": "VASP 6.6.1", "values": {"volume": 7.18, "a": 8.751, "b": 5.581, "c": 5.033, "β": 118.75}}, {"method": "r²SCAN", "program": "our DFT code", "values": {"volume": 7.22, "a": 8.753, "b": 5.594, "c": 5.045, "β": 118.8}, "vCPU_hours": 0.22, "longest_run": "Our DFT code, r²SCAN relaxation (15 atoms, 80 k-points, 6 steps): 49 s on 4 vCPUs (Intel Xeon)"}, {"method": "r²SCAN", "program": "VASP 6.6.1", "values": {"volume": 7.21, "a": 8.751, "b": 5.593, "c": 5.046, "β": 118.82}}, {"method": "r²SCAN", "program": "ABINIT 10.8.3", "values": {"volume": 7.22, "a": 8.756, "b": 5.595, "c": 5.048, "β": 118.83}}, {"method": "r²SCAN+D3", "program": "our DFT code", "values": {"volume": 7.16, "a": 8.728, "b": 5.579, "c": 5.03, "β": 118.77}, "vCPU_hours": 0.099, "longest_run": "Our DFT code, r²SCAN+D3 relaxation (15 atoms, 80 k-points, 7 steps): 22 s on 4 vCPUs (Intel Xeon)"}, {"method": "r²SCAN+D4", "program": "our DFT code", "values": {"volume": 7.18, "a": 8.738, "b": 5.588, "c": 5.042, "β": 118.88}, "vCPU_hours": 0.14, "longest_run": "Our DFT code, r²SCAN+D4 relaxation (15 atoms, 80 k-points, 7 steps): 29 s on 4 vCPUs (Intel Xeon)"}, {"method": "r²SCAN+rVV10", "program": "our DFT code", "values": {"volume": 7.2, "a": 8.746, "b": 5.59, "c": 5.04, "β": 118.78}, "vCPU_hours": 0.21, "longest_run": "Our DFT code, r²SCAN+rVV10 single point (15 atoms, 80 k-points, spin-polarised): 68 s on 4 vCPUs (Intel Xeon)"}, {"method": "r²SCAN-L", "program": "VASP 6.6.1", "values": {"volume": 7.23, "a": 8.762, "b": 5.599, "c": 5.051, "β": 118.83}}, {"method": "SCAN", "program": "VASP 6.6.1", "values": {"volume": 7.17, "a": 8.732, "b": 5.583, "c": 5.034, "β": 118.8}}, {"method": "r²SCAN, at 300 K with vibrations", "program": "Our DFT code; the learned potential PET-OMAD; the learned potential PET-MAD; the learned potential PET-OMat", "structure_from": "r²SCAN", "calculation": "quasi-harmonic phonons", "notes": ["Learned potentials only chose its wavevectors and screened its stability."], "values": {"volume": 7.31}, "details": {"volume": "and 7.22 without them"}, "vCPU_hours": 4.0, "longest_run": "Our DFT code, r²SCAN single point (15 atoms, 192 k-points): 40 s on 4 vCPUs (Intel Xeon)"}], "hybrid functionals": [{"method": "B3LYP", "program": "our DFT code", "values": {"volume": 7.25, "a": 8.761, "b": 5.606, "c": 5.06, "β": 118.92}, "vCPU_hours": 0.54, "longest_run": "Our DFT code, r²SCAN relaxation (15 atoms, 80 k-points, 6 steps): 49 s on 4 vCPUs (Intel Xeon)"}, {"method": "HSE06", "program": "our DFT code", "values": {"volume": 7.16, "a": 8.732, "b": 5.579, "c": 5.03, "β": 118.82}, "vCPU_hours": 0.48, "longest_run": "Our DFT code, r²SCAN relaxation (15 atoms, 80 k-points, 6 steps): 49 s on 4 vCPUs (Intel Xeon)"}, {"method": "HSE06", "program": "VASP 6.6.1", "values": {"volume": 7.15, "a": 8.736, "b": 5.574, "c": 5.03, "β": 118.86}}, {"method": "HSE06+D3", "program": "our DFT code", "values": {"volume": 7.03, "a": 8.679, "b": 5.548, "c": 4.999, "β": 118.75}, "vCPU_hours": 0.47, "longest_run": "Our DFT code, r²SCAN+rVV10 single point (15 atoms, 80 k-points, spin-polarised): 68 s on 4 vCPUs (Intel Xeon)"}, {"method": "HSEsol", "program": "our DFT code", "values": {"volume": 7.09, "a": 8.707, "b": 5.563, "c": 5.012, "β": 118.77}, "vCPU_hours": 0.56, "longest_run": "Our DFT code, r²SCAN relaxation (15 atoms, 80 k-points, 6 steps): 49 s on 4 vCPUs (Intel Xeon)"}, {"method": "PBE0", "program": "our DFT code", "values": {"volume": 7.15, "a": 8.73, "b": 5.579, "c": 5.03, "β": 118.82}, "vCPU_hours": 0.75, "longest_run": "Our DFT code, PBE0 single point with band energies (15 atoms, 60 k-points, bands at 4 k-points): 79 s on 16 vCPUs (Intel Xeon)"}, {"method": "r²SCAN0", "program": "our DFT code", "values": {"volume": 7.13, "a": 8.718, "b": 5.575, "c": 5.025, "β": 118.8}, "vCPU_hours": 0.69, "longest_run": "Our DFT code, r²SCAN0 relaxation (15 atoms, 3×3×3 k-mesh, 5 steps): 79 s on 16 vCPUs (AMD EPYC)"}, {"method": "r²SCANh", "program": "our DFT code", "values": {"volume": 7.18, "a": 8.737, "b": 5.586, "c": 5.037, "β": 118.8}, "vCPU_hours": 0.73, "longest_run": "Our DFT code, r²SCANh relaxation (15 atoms, 3×3×3 k-mesh, 4 steps): 69 s on 16 vCPUs (AMD EPYC)"}], "quantum Monte Carlo and coupled clusters": [{"method": "AFQMC", "program": "Our DFT code; VASP 6.6.1", "structure_from": "r²SCAN", "calculation": "AFQMC on the volume", "qualified_as": {"volume": "in a supercell of 15 atoms, carried to the infinite crystal by the RPA"}, "uncertainty_of_the_calculation": {"volume": 0.08}, "notes": ["Our DFT code calculated the energy by auxiliary-field quantum Monte Carlo (AFQMC) at 6.53, 7.22 and 7.97 Å³ per atom, in a supercell of 15 atoms at one k-point, with a basis made from PBEsol's orbitals. VASP carried it to the infinite crystal by the random-phase approximation (RPA) on Hartree–Fock orbitals. The cell's shape changes as it does under a slight pressure in r²SCAN. At each volume, r²SCAN relaxed the atoms."], "values": {"volume": 7.22}}]}, "without_a_value": [{"methods": ["OFR2 in VASP"], "why": "Our set-up doesn't run it."}]}